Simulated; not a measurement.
{"property": "binding energies and charge levels of a defect pair", "host": "silicon", "formula": "Si", "space_group": "Fd-3m", "defect": "B on a site of Si next to an interstitial H", "symbol": "B_Si–H_i", "method": "The defects' values and the gaps are calculated by DFT, and not measured. The main ones are the hybrid HSE06's, with r²SCAN's beside them where those were obtained. The program is the DFT code, a plane-wave PAW code, at 420 eV, with one mean-value k-point in each supercell. In every functional the cell is held at r²SCAN's lattice, and the host's sites and the distances between them are r²SCAN's. At each charge r²SCAN relaxed many starts in the small cell (sites, bonds made or broken, spins and random moves), and the best of those in the main cell. HSE06 then relaxed the best few at the charges that might be stable, with further starts where a carrier might settle on one atom. In the main cell the lowest states' energies add r²SCAN's change from that k-point to a 2×2×2 mesh. Charged cells have Kumagai and Oba's correction (Phys. Rev. B 89, 195205), by our own code, with the static permittivity. Band edges are the perfect crystal's in the same functional, a hybrid's from a coarse mesh plus r²SCAN's change to a fine one, and they aren't shifted to the measured gap. As a check of the size, r²SCAN's lowest structures were relaxed again in the large cell. There is no spin–orbit coupling, dispersion term or vibrational energy. Each run's spin is collinear and fixed. Open shells with no net spin were tried only on dangling bonds in a covalent crystal, or where some moments had turned over by themselves. Holes on separate anions were mostly tried only with parallel spins, so their net spin is undecided.", "known_error": "Against 60 measured levels of pairs, most of them in Si and none a deep one in an oxide, this method's HSE06 missed by 0.09 eV on average and by at most 0.42, so close levels or spins may be in the wrong order, and 14 of the 60 came out metastable or at or beyond a band's edge. Against 18 measured binding energies HSE06 missed by 0.21 eV on average and by at most 0.74, nearly always binding too strongly. Other functionals' values weren't checked against measurements. Levels in wide-gap oxides and nitrides are probably less sure, since they move with the share of exact exchange. The large cell moved about 95% of r²SCAN's levels and bindings by 0.09 eV or less, though it tends to move a layered host's further. Searching 61 defects again, with three times the random moves, found a lower state in HSE06 for 5 of them, by 0.2 to 0.5 eV, and at 7 of 183 stable charges.", "definitions": "The two parts are nearest neighbours of their kinds of site, and an interstitial lies beside its partner or on an atom beside it. A binding energy is the separate parts' energy less the pair's, so it's positive where they attract. At a fixed charge the parts share it in the cheapest way that their counted states allow, which may leave a hole (h⁺) or an electron (e⁻) to the crystal. At a given Fermi level each has its own stable charge, and electrons come and go at that level. A neutral defect is the lowest of its neutral state and its charged ones with their carriers given to the crystal, at the band's edge or self-trapped. Each charge has the lowest sites, shape and spin that were found for it, so a level may join states on unlike sites. Levels are thermodynamic. Stable charges, structures and unlabelled values are HSE06's. A level at or just beyond an edge is of a localised state, and may lie inside the real gap, above all where HSE06's is too narrow. Another functional's values are for the same charges, from its own valence band, and may lie outside its own gap. They're left out where no such state was obtained in it, or its lowest isn't counted. A state isn't counted if a carrier has over 30% of its weight spread on the far half of the atoms, so shallow, hydrogen-like levels are missing, and such a donor or acceptor shows as charged across the gap. Nor is one in which the host breaks down at an extreme charge, by joining its anions with more holes than the parts bring or by further atoms leaving their sites, though most that have a milder charge's shape do count, as do most pairs with v_O at +2. Such states weren't searched in full. A state's energy is its cell's less the perfect cell's, with its electrons exchanged at the valence band's top and no reservoir for its atoms. Its nearest atoms are in Å from its middle. An atom's moment is the spin in its share of the cell, which can be a neighbour's dangling bond's. A small v is a vacancy.", "notes_with_values_in_HSE06_unless_they_name_another_method": [], "band_gap_eV": {"HSE06": 1.14, "r2SCAN": 0.77}, "binding_energies": {"at_fixed_charge": [{"reaction": "B_Si(-1) + H_i(+1) → B_Si–H_i(0)", "binding_eV": {"HSE06": 0.87, "r2SCAN": 0.87, "r2SCAN_in_the_large_cell": 0.86}}], "by_fermi_level_in_HSE06": [{"fermi_level": "the valence band's top", "reaction": "B_Si(-1) + H_i(+1) → B_Si–H_i(0)", "binding_eV": {"HSE06": 0.87}}, {"fermi_level": "mid-gap", "reaction": "B_Si(-1) + H_i(+1) → B_Si–H_i(0)", "binding_eV": {"HSE06": 0.87}}, {"fermi_level": "the conduction band's bottom", "reaction": "B_Si(-1) + H_i(-1) → B_Si–H_i(0) + 2 e⁻", "binding_eV": {"HSE06": 0.18}}], "between_neutral_defects_in_HSE06": {"binding_eV": {"HSE06": 1.82}, "with_their_carriers_in_the_crystal": ["B_Si(-1)"]}}, "stable_charges_in_HSE06": [0], "charge_transition_levels": [], "parts_alone": {"B_Si": {"stable_charges_in_HSE06": [-1], "charge_transition_levels": []}, "H_i": {"stable_charges_in_HSE06": [1, -1], "charge_transition_levels": [{"transition": "(+1/-1)", "above_valence_band_eV": {"HSE06": 0.8, "r2SCAN": 0.56, "r2SCAN_in_the_large_cell": 0.56}, "below_conduction_band_in_HSE06_eV": 0.35}], "levels_of_metastable_charges_between": [{"transition": "(+1/0)", "above_valence_band_eV": {"HSE06": 0.95, "r2SCAN": 0.62, "r2SCAN_in_the_large_cell": 0.59}, "below_conduction_band_in_HSE06_eV": 0.2}, {"transition": "(0/-1)", "above_valence_band_eV": {"HSE06": 0.64, "r2SCAN": 0.5, "r2SCAN_in_the_large_cell": 0.52}, "below_conduction_band_in_HSE06_eV": 0.5}]}}, "states": [{"method": "HSE06, with r²SCAN's change to the finer mesh in its energy", "charge": 0, "stable_for_fermi_levels_eV": [0.0, 1.14], "net_spin_μB": 0, "structure": "One H lies between the sites, with 1 B at 1.33 Å and 1 Si at 1.61 Å. One B lies 0.32 Å from a 4-fold site of Si, with 1 H at 1.33 Å and 3 Si at 2.07 Å. Those two atoms are 1.33 Å apart.", "energy_eV": {"HSE06": 465.652}, "of_which_Kumagai_Oba_correction_eV": 0, "nearest_atoms": ["H 0.38 0.38 0.39", "B -0.38 -0.38 -0.39", "Si 1.32 1.32 1.30", "Si 1.00 -1.47 -1.48", "Si -1.47 1.00 -1.48", "Si -1.47 -1.47 0.99", "Si -0.22 2.57 2.55", "Si 2.57 -0.22 2.55", "Si 2.57 2.57 -0.24"], "next_state_found": {"method": "HSE06, with r²SCAN's change to the finer mesh in its energy", "higher_by_eV": {"HSE06": 0.3}, "net_spin_μB": 0, "structure": "One B lies on a 4-fold site of Si, with 4 Si at 2.02 to 2.09 Å. One H lies between the sites, with 2 Si at 1.57 to 1.63 Å. Those two atoms are 3.02 Å apart. Of the host's other atoms, these have drawn apart: Si–Si from 2.36 to 3.18 Å."}}, {"method": "HSE06, with r²SCAN's change to the finer mesh in its energy", "charge": -1, "stable_for_fermi_levels_eV": null, "net_spin_μB": 1, "structure": "One H lies between the sites, with 1 B at 1.31 Å and 1 Si at 1.71 Å. One B lies 0.34 Å from a 4-fold site of Si, with 1 H at 1.31 Å and 3 Si at 2.05 to 2.06 Å. Those two atoms are 1.31 Å apart. Its largest moments, in μB, are 0.19 on Si.", "energy_eV": {"HSE06": 466.954}, "of_which_Kumagai_Oba_correction_eV": 0.113}, {"method": "HSE06, with r²SCAN's change to the finer mesh in its energy", "charge": -2, "stable_for_fermi_levels_eV": null, "net_spin_μB": 0, "structure": "One B lies on a 4-fold site of Si, with 4 Si at 2.06 to 2.08 Å and 1 H at 2.59 Å. One H lies between the sites, with 1 Si at 1.70 Å. Those two atoms are 2.59 Å apart.", "energy_eV": {"HSE06": 468.332}, "of_which_Kumagai_Oba_correction_eV": 0.446}], "search": {"charges_tried": [-2, -1, 0, 1, 2], "r2SCAN_relaxations_in_the_small_cell": 244, "r2SCAN_relaxations_in_the_main_cell": 14, "HSE06_relaxations": 8}, "host_crystal": {"lattice": "relaxed in r²SCAN", "primitive_cell_Å": ["0.0000 2.7221 -2.7221", "-2.7221 -2.7221 0.0000", "0.0000 2.7221 2.7221"], "atoms_Å": ["Si -2.0415 0.6805 -2.0416", "Si -0.6805 2.0416 2.0416"], "static_permittivity_in_r2SCAN_xx_yy_zz": [11.7, 11.7, 11.7], "supercells": {"small": {"atoms": 64, "nearest_image_Å": 10.9}, "main": {"atoms": 216, "nearest_image_Å": 16.3, "matrix": [[-3, -6, -3], [-3, 0, 3], [-3, 0, -3]], "k_point": [0.23, -0.23, -0.25]}, "large": {"atoms": 512, "nearest_image_Å": 21.8}}}, "run_times": ["search of many r²SCAN relaxations, four at a time, in the small cell, 9 runs (64 to 65 atoms): 269 to 807 s each on 16 vCPUs (AMD EPYC).", "r²SCAN relaxation, in the main cell, 15 runs: 70 to 341 s each on 8 vCPUs (AMD EPYC).", "HSE06 band edges, in the primitive cell (2 atoms): 7 s on 32 vCPUs (AMD EPYC).", "r²SCAN band edges, in the primitive cell, 2 runs (2 atoms): 6 to 14 s each on 32 vCPUs (AMD EPYC).", "HSE06 relaxation, in the main cell, 9 runs: 7 to 20 s each on one H100.", "r²SCAN single point, in the main cell on 2×2×2 k-points, 13 runs: 87 to 281 s each on 16 vCPUs (AMD EPYC).", "r²SCAN single point, in the main cell, 6 runs: 54 to 176 s each on 8 vCPUs (AMD EPYC).", "r²SCAN relaxation, in the large cell: 113 s on 32 vCPUs (AMD EPYC).", "r²SCAN relaxation, in the large cell, 2 runs: 9 to 16 s each on one H100."]}